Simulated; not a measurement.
{"formula": "C", "space_group": "P6_3/mmc", "property": "dilute substitutional solute", "of": {"solute": "B", "on_the_site_of": "C"}, "method": {"name": "r²SCAN+rVV10 supercell, relaxed in a fixed cell and corrected for its strain", "program": "dft", "known_error": "In pure non-magnetic metals, plain r²SCAN missed 22 measured heats of solution by 0.13 eV on average and up to 0.5, 32 changes of volume by 0.6 Å³ and up to 3.8, with transition metals' the worst, and 18 bindings with a vacancy by 0.07 eV and up to 0.2, and all three heats at saturation were 0.3 to 0.7 eV too high."}, "notes": ["One atom of B took the place of one of C in a supercell of 80 atoms that repeats every 9.3 Å, and the atoms were relaxed in the fixed cell. Each of two unlike sites was calculated.", "No site between the atoms was calculated. Each relaxation kept its starting symmetry, so a lower form with less would have been missed. Zero-point motion and the entropy of vibrations are left out.", "An element's sites are numbered in the order in which the structure lists them."], "caution": "Some of these results are doubtful; see the notes after them.", "values": {"replaces": "C", "site": ["C", "2b", 0, 0, 0.25], "heat_of_solution_from_its_element_eV": 1.03, "heat_of_solution_at_saturation_eV": 1.19, "change_of_volume_Å3_per_solute_atom": 4.1, "strongest_binding_with_a_neighbouring_vacancy_eV": 2.66}, "structure": {"cell": {"a": 2.455, "c": 6.679}, "sites": [["C", "2b", 0, 0, 0.25], ["C", "2c", "1/3", "2/3", 0.25]], "relaxed_in": "r²SCAN+rVV10", "starting_structure": "a measured one from the Crystallography Open Database"}, "ground_state": {"method": "r²SCAN+rVV10", "program": "dft", "energy_above_hull_meV_per_atom": 0, "magnetic_order": "none"}, "notes_on_the_results": {"notes": ["Its heat of solution on C1 is 1.03 eV, counted from α-rhombohedral B (space group R-3m). It would be 1.04 eV on C2. At saturation the heat on C1 is 1.19 eV, with a chemical potential, counted from the element at 0 K, of −0.16 eV for B, in equilibrium with solid B₄C from the Materials Project. The higher that is, the less dissolves.", "Relaxing moves the nearest atoms: 3 C by 0.06 Å outwards on average. By the cell's stress and the host's bulk modulus, each atom of B would swell the crystal by 4.1 Å³, or 47% of a mean atom's volume. For the fixed cell's strain, 0.01 eV has been taken off its energy there. No moment was put on the solute.", "Its binding energy with a vacancy of C2 at 1.42 Å is 2.66 eV, so they attract. There the B moves 0.48 Å towards the empty site, which is 34% of the way. That is counted from the solute and the vacancy in cells of their own, with every cell corrected for its strain.", "Only the neutral solute was calculated. The host's bands only touch or overlap slightly, so the real crystal may have a gap, and a charged solute may then cost less.", "The remaining notes are on the crystal's structure and ground state.", "The ground state's bands, in r²SCAN+rVV10, touch or overlap only slightly, and that functional can close a real gap."]}, "run_times": {"this_property": ["Choice of a supercell: 2 s on 16 vCPUs (Intel Xeon).", "r²SCAN+rVV10 single point, 7 runs: from 12 s (4 atoms, 4,800 k-points) to 3.0 min (80 atoms, 240 k-points) on 16 vCPUs (AMD EPYC), summing to 12 min.", "r²SCAN+rVV10 relaxation in a fixed cell, 8 runs (3×3×3 k-mesh): from 40 s (80 atoms, 8 steps) to 3.3 min (79 atoms, 17 steps) on 16 vCPUs, summing to 9.7 min.", "Together these used 5.8 vCPU-hours.", "Its runs, timed or not, include those on the perfect crystal, but not any shared ones behind its elements' energies and its competing phases."]}}